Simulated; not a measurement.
{"formula": "Pb2YTaO6", "space_group": "C2/m", "property": "relaxed structure and formation energy", "method": {"name": "r²SCAN", "program": "dft", "known_error": "On oxides and halides in our tests, it missed measured formation enthalpies by 0.07 eV per atom and volumes by 1% on average. Its competing phases and elements may have used any of our builds. Put on one zero, their energies agreed within 0.13 meV per atom in nine of ten, but about one magnetic run in fifty ended in another state."}, "notes": ["A learned potential took the relaxation's first steps, and DFT finished it. No distortion of lower symmetry was looked for, except any that an order of spins or orbitals brings, so the crystal may be unstable against one.", "The values with spin–orbit coupling rest on a further run, with no atom moved. All the others leave it out. In our tests on four compounds of Pb, formation energies lay 0.12 eV per atom below measured enthalpies on average without the coupling, and 0.03 below with it.", "The hull is built from a list of measured and predicted phases of these elements, in the same method. Most of those were relaxed by a learned potential and then loosely by DFT, which in a few left the potential's cell as it was.", "In our tests the cohesive energies of 22 transition metals missed by 0.4 eV per atom on average, and a compound carries its elements' errors in proportion.", "Without spin–orbit coupling, which lowers free atoms of Tl, Pb, Bi and Po, the cohesive energy is too high.", "A label such as O1 counts that element's sites, in the structure's order.", "The formation energy is relative to fcc Pb, hcp Y (ferromagnetic in r²SCAN, unlike the real metal; the moments lower that metal by about 40 meV per Y atom), bcc Ta and O₂ molecules.", "Our list of phases has no other structure of this formula, so none was compared.", "The gap in r²SCAN is typically 20 to 30% too narrow, by our tests.", "With spin–orbit coupling a gap in r²SCAN is usually too narrow, so it needn't be nearer the real one than the gap without."], "structure": {"cell": {"a": 10.039, "b": 5.859, "c": 5.966, "beta": 124.94}, "sites": [["Pb", "4i", 0.2457, 0, 0.7209], ["Y", "2a", 0, 0, 0], ["Ta", "2d", 0, 0.5, 0.5], ["O", "4i", 0.2683, 0, 0.1875], ["O", "8j", 0.0516, 0.26, 0.3204]], "relaxed_in": "r²SCAN", "before_relaxation": {"source": "a calculated one from the Open Quantum Materials Database", "space_group": "C2/m", "cell": {"a": 10.079, "b": 5.877, "c": 5.952, "beta": 125.06}, "sites": [["Pb", "4i", 0.2469, 0, 0.7262], ["Y", "2a", 0, 0, 0], ["Ta", "2d", 0, 0.5, 0.5], ["O", "4i", 0.2678, 0, 0.1823], ["O", "8j", 0.051, 0.2606, 0.3191]]}}, "values": {"formation_energy_eV_per_atom": -2.583, "energy_above_hull_meV_per_atom": 54, "cohesive_energy_eV_per_atom": 6.06, "band_gap_eV": 2.48, "gap_is_direct": false, "least_direct_gap_eV": 2.62, "density_g_per_cm3": 9.01, "volume_Å3_per_atom": 14.38, "magnetic_order": "none", "formation_energy_with_spin_orbit_eV_per_atom": -2.517, "band_gap_with_spin_orbit_eV": 2.18, "least_direct_gap_with_spin_orbit_eV": 2.32, "dimensions_of_bonding": 3, "is_polar": false, "nearest_neighbours_Å": {"Ta–O": 1.98, "Y–O": 2.25, "Pb–O": 2.55}, "neighbours": {"Pb": "7 O (5 at 2.55 to 2.66 and 2 at 3.00 Å) [3 more O at 3.23 to 3.32 Å]", "Y": "6 O (2 at 2.25 and 4 at 2.26 Å) [YO₆ octahedron, angles 85 to 95°]", "Ta": "6 O (2 at 1.98 and 4 at 2.01 Å) [TaO₆ octahedron]", "O1": "1 Ta at 1.98 Å, 1 Y at 2.25 Å and 3 Pb (1 at 2.66 and 2 at 3.00 Å)", "O2": "1 Ta at 2.01 Å, 1 Y at 2.26 Å and 2 Pb at 2.55 and 2.60 Å"}, "shortest_distances_of_other_pairs_Å": {"Pb–Ta": 3.48, "Pb–Y": 3.53, "Pb–Pb": 3.97}, "lowest_mixture_of_other_formulas": [{"formula": "YTaO4", "space_group": "P2/c", "share_of_atoms": 0.6, "formation_energy_eV_per_atom": -3.563, "structure_is_from": "the Materials Project"}, {"formula": "PbO", "space_group": "P4/nmm", "share_of_atoms": 0.4, "formation_energy_eV_per_atom": -1.248, "structure_is_from": "the Materials Project"}], "energy_above_that_mixture_meV_per_atom": 54}, "notes_on_the_results": {"notes": ["Through its 7 O, Pb shares edges with 4 Pb, 3 Y and 3 Ta, and corners with 2 Pb, 1 Y and 1 Ta. Through its 6 O, Y shares edges with 6 Pb, and corners with 2 Pb and 6 Ta. Through its 6 O, Ta shares edges with 6 Pb, and corners with 2 Pb and 6 Y.", "No moments survive from a start with parallel spins.", "The band gap is indirect, from the zone-boundary point k = (0.5, 0.5, −0.5) to the zone-boundary point k = (1, 0, 0). The least direct gap lies at the zone-boundary point k = (1, 0, 0). Here k is in the reciprocal axes of the conventional cell."]}, "run_times": {"relaxation_and_ground_state": ["The learned potential PET-MAD, first guess at the structure, which DFT may not use (10 atoms): 9 s on 4 vCPUs (AMD EPYC).", "r²SCAN single point, 3 runs (10 atoms): from 7 s (48 k-points) to 22 s (294 k-points) on 4 vCPUs (Intel Xeon), summing to 46 s.", "r²SCAN relaxation (10 atoms, 4×4×4 k-mesh, 6 steps): 20 s on 4 vCPUs (Intel Xeon).", "r²SCAN single point with band energies, 3 runs (10 atoms, 4×4×4 k-mesh): from 18 s (bands at 31 k-points) to 25 s (bands at 136 k-points) on 4 vCPUs (Intel Xeon), summing to 66 s.", "r²SCAN+SOC single point with band energies, 2 runs (10 atoms, 48 k-points): 6 s (bands at 12 k-points) and 17 s (with a search for the band edges over many further k-points) on 16 vCPUs (Intel Xeon).", "Together these used 16 vCPU-minutes."]}}